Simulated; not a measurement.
{"formula": "AlNbO4", "space_group": "C2/m", "property": "point defect", "of": {"defect": "N on O's site", "site": ["O", "4i", 0.3575, 0, 0.2964]}, "method": {"name": "r²SCAN supercell at one k-point, searched from several starting structures in PBEsol, corrected for its size, and set against HSE06's band edges", "program": "VASP 6.6.1, with our DFT code for the band edges and the permittivity, and pydefect 0.10.1 for the correction", "known_error": "Twenty-four acceptors' levels were 0.26 eV from measured ones on average, and mostly too deep; formation energies were 0.5 eV off for Schottky and Frenkel pairs, nearly all in halides, and a like calculation of neutral oxygen vacancies was 0.8 eV off."}, "notes": ["Each charge's spin was chosen in PBEsol, at a k-point that splits degenerate levels, so a higher one may be the true one. Only the nearest neighbours are listed, so longer bonds may be left out. In such a compound of Nb, HSE06's gap may be too wide as well as too narrow, and the levels' depths err with it. The edges' error also passes into the formation energies of charged states, and of those with a shallow or localised carrier.", "The remaining notes are on the crystal's structure and ground state.", "In a wide-gap oxide of Ti, V, Nb, Ta, Mo or W, the gap in r²SCAN is typically 0 to 15% below the measured edge of absorption, by our tests."], "caution": "Some of these results are doubtful; see the notes after them.", "values": {"host_band_gap_eV": 5.12, "stable_charges": [1, 0, -1], "transition_levels": [{"charges": "+1/0", "above_valence_band_eV": 1.16, "below_conduction_band_eV": 3.95}, {"charges": "0/-1", "above_valence_band_eV": 2.27, "below_conduction_band_eV": 2.85}], "formation_energy_with_fermi_level_at_valence_band_top_eV": {"+1": 1.54, "0": 2.7, "-1": 4.97}, "formation_energy_with_fermi_level_in_mid_gap_eV": 2.41, "growth_for_these_energies": {"favours_the_defect": "most", "chemical_potentials_from_elements_at_0_K_eV": {"N": -1.03, "O": -3.46}, "in_equilibrium_with": ["N₂ gas at 1000 K and 1 bar", "solid Al₂O₃ from the Materials Project", "solid NbN from the Materials Project"]}, "unpaired_electrons": {"+1": 2, "0": 1, "-1": 0}, "capture_of_a_carrier": {"charge_before": 0, "captures": "electron", "zero_phonon_line_eV": 2.85, "relaxation_energy_eV": 1.12, "mean_phonon_energy_meV": 68, "huang_rhys_factor": 16.6, "classical_barrier_to_nonradiative_capture_eV": 0.67, "emission_peak_if_radiative_eV": 1.73, "emission_width_at_300_K_eV": 0.7}}, "structure": {"cell": {"a": 12.135, "b": 3.766, "c": 6.482, "beta": 107.77}, "sites": [["Al", "4i", 0.2021, 0, 0.3235], ["Nb", "4i", 0.1047, 0, 0.7369], ["O", "4i", 0.0572, 0, 0.3624], ["O", "4i", 0.1409, 0, 0.0265], ["O", "4i", 0.2631, 0, 0.6418], ["O", "4i", 0.3575, 0, 0.2964]], "relaxed_in": "r²SCAN", "starting_structure": "a calculated one from the Materials Project"}, "ground_state": {"method": "r²SCAN", "program": "our DFT code", "energy_above_hull_meV_per_atom": 0, "magnetic_order": "none"}, "notes_on_the_results": {"notes": ["Charges from +1 to −1 were calculated, in a supercell of 96 atoms whose images lie 9.9 Å apart. There, at one mean-value k-point, away from Γ, VASP relaxed nine defect structures with PBEsol, and then, with r²SCAN, the best at each charge that the defect held. A relaxation stops, often at its first step in the second functional, once it is predicted to gain under 4 meV more in the first or 8 meV in the second, and that gain is counted. One that runs out of steps may have up to 50 meV left. The size correction (after Kumagai and Oba) uses a static permittivity of 9.6 to 15.5 by axis. Of three sites it is on the one that is lowest at a charge of −1, by 0.47 and 0.66 eV in PBEsol. Its other charges were started only there, and on another site its levels may differ. Of the four sites that O has, only three were calculated.", "Aligned by the mean electrostatic potential, HSE06's valence-band top lies 0.76 eV below r²SCAN's, and its conduction-band bottom 0.36 eV above r²SCAN's, whose gap is 4.00 eV with the supercell's settings. Unless it is said below, a deep level stays put while those edges move, so its depth changes by that edge's shift.", "At a charge of −1, it has 2 Nb at 1.91 Å and 1 Al at 1.95 Å, where O had 1 Al at 1.95 Å and 2 Nb at 1.97 Å. At a charge of 0, with one unpaired electron and 60% of the atoms' spin on one N, it has 1 Al at 1.98 Å and 2 Nb at 2.01 Å, where O had 1 Al at 1.95 Å and 2 Nb at 1.97 Å. At a charge of +1, with two unpaired electrons and 58% of the atoms' spin on one N, it has 2 Nb at 2.07 Å and 1 Al at 2.19 Å, where O had 1 Al at 1.95 Å and 2 Nb at 1.97 Å.", "At a charge of 0 the defect can capture an electron from the conduction-band bottom, which frees 2.85 eV. The atoms then move, by 1.7 amu^½ Å in mass-weighted distance, and give 1.12 eV to phonons, so the emission peaks at 1.73 eV. Of that relaxation, 0.31 eV is the correction for the cell's size, mostly for the ions' polarisation beyond it. The motion and its forces are only those within the cell. By the forces that set off that motion, the phonons' mean energy is 68 meV, and so the Huang–Rhys factor is 17. That makes the band 0.65 eV wide at half its height in the cold, and 0.70 eV at 300 K. The two states' parabolas cross 0.67 eV up, which is the classical barrier to capture without light. Any error in HSE06's gap passes into these energies. Stiff modes rule the phonons' mean energy, so the Huang–Rhys factor is a lower bound. The electron is taken from its band's edge, though by this method it first traps itself in this crystal, by 0.38 eV, which would lower the zero-phonon line by as much. In our tests in GaN, this method's emission peaks were 0.15 to 0.9 eV too low.", "N₂ and O₂ are taken as no richer than at 1000 K and 1 bar, and all else is at 0 K. With the Fermi level less than 0.15 eV below the conduction-band bottom its energy is below zero, so it would form until it had pushed the Fermi level back."]}, "run_times": {"this_property": ["Our DFT code, r²SCAN single point (12 atoms, 72 k-points): 6 s on 4 vCPUs (AMD EPYC).", "Our DFT code, HSE06 single point with band energies (12 atoms, 36 k-points, bands at 6 k-points): 28 s on 16 vCPUs (AMD EPYC).", "Our DFT code, r²SCAN single point with band energies (12 atoms, 128 k-points, bands at 4 k-points): 8 s on 4 vCPUs (AMD EPYC).", "Our DFT code, r²SCAN DFPT Γ-point phonons, permittivity and Born charges with their ground state (12 atoms, 72 k-points, further k-points of its own for the field's response): 14 s on 16 vCPUs (AMD EPYC).", "pydefect, finite-size charge corrections, 11 runs: 2 to 3 s each on 4 vCPUs, summing to 25 s.", "Its runs, timed or not, include those on the perfect crystal, and any on an element, but not those behind its hull of competing phases."]}}